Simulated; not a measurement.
{"formula": "BiMnSbO6", "space_group": "P4_2nm", "property": "orbital make-up of the electronic states", "method": {"name": "r²SCAN+U (U = 1.7 eV on Mn), with Löwdin's projections of the states", "program": "our DFT code", "known_error": "In our tests on eleven compounds of Cr to Ni, VASP's U, which acts on other orbitals than our DFT code's, gave the d states 1 to 9 points more of the valence edge, in one made the lowest empty state another band's, and moved the d states' centre up by up to 0.4 eV and the anion's p down by up to 0.6 in the five where those were compared, while another choice of orbitals often changes a share by 10 to 60% of itself."}, "notes": ["Our DFT code projects the states on free atoms' orbitals, made orthogonal by Löwdin's method, and our own script averages over energy, so counts and shares are approximate.", "A shell's centre is the mean energy of the middle 80% of its filled states, over all its element's atoms, and its marks are the means around their 10% and 90% points. Its count includes its share of the bonds, so a formally empty shell has one too.", "What a shell has below the lowest energy that is counted, as in the 2s bands of N, O and F, is left out, so its count can be short.", "Energies are from the Fermi level, and states are counted down to −12 eV, or −17 for Bi 6s and Sb 5s. A shell may have gaps between its marks, so its centre is a mean and needn't be a level. Weight in a distant band can pull a mark far out, and the centre too.", "The U lowers the filled states of the shell that it acts on and raises the empty ones, so these figures depend on its size.", "Densities of states are of both spins, and are converged to about 5%, except beside narrow peaks and in dips. Those at the Fermi level are averaged over about 0.1 eV, so beside a steep edge they take in its tail.", "The rest of the states lies in shells that aren't named, such as most elements' outer s, or in no orbital, as between the atoms. Most metals' empty p shells aren't projected on, so their neighbours' counts and shares take in part of that weight.", "These states are calculated without spin–orbit coupling, which would split Bi 6p and Sb 5p.", "The remaining notes are on the crystal's structure and ground state.", "r²SCAN+U can choose the wrong magnetic order, or give one to a crystal that really has none."], "caution": "The crystal's structure or ground state is in some doubt; see the notes after the results.", "structure": {"cell": {"a": 4.773, "c": 9.79}, "sites": [["Bi", "2a", 0, 0, 0], ["Mn", "2a", 0, 0, 0.3298], ["Sb", "2a", 0, 0, 0.6659], ["O", "4c", 0.1844, 0.1844, 0.5053], ["O", "4c", 0.197, 0.197, 0.8219], ["O", "4c", 0.2056, 0.2056, 0.1691]], "relaxed_in": "r²SCAN+U (U = 1.7 eV on Mn)", "starting_structure": "a calculated one from the Alexandria database"}, "values": {"filled_shells": {"Bi 6s": {"electrons_per_atom": 1.2, "centre_eV": -9.99, "lower_mark_eV": -11.4, "upper_mark_eV": -2.5}, "Bi 6p": {"electrons_per_atom": 1.1, "centre_eV": -5.68, "lower_mark_eV": -7.5, "upper_mark_eV": -3.5}, "Mn 3d": {"electrons_per_atom": 5.0, "centre_eV": -3.48, "lower_mark_eV": -5.8, "upper_mark_eV": -0.8}, "Sb 5s": {"electrons_per_atom": 0.7, "centre_eV": -9.43, "lower_mark_eV": -11.2, "upper_mark_eV": -6.4}, "Sb 5p": {"electrons_per_atom": 1.1, "centre_eV": -6.07, "lower_mark_eV": -7.3, "upper_mark_eV": -3.8}, "O 2p": {"electrons_per_atom": 5.0, "centre_eV": -4.0, "lower_mark_eV": -7.2, "upper_mark_eV": -2.1}}, "states_at_the_fermi_level_per_eV_per_atom": 0.16, "mean_states_per_eV_per_atom_in_ranges_from_the_fermi_level": {"−1.5 to 0 eV": 0.15, "−0.3 to 0 eV": 0.16, "0 to 0.3 eV": 0.17, "0 to 1.5 eV": 0.15}, "shares_at_the_fermi_level_percent": {"O 2p": 51, "Mn 3d": 23, "Bi 6s": 15, "Sb 5s": 2, "Sb 5p": 1, "Bi 6p": 1, "the rest": 8}, "states_at_the_fermi_level_per_eV_per_atom_of_its_element": {"Bi 6s": 0.21, "Bi 6p": 0.01, "Mn 3d": 0.32, "Sb 5s": 0.03, "Sb 5p": 0.014, "O 2p": 0.12}}, "ground_state": {"method": "r²SCAN+U", "program": "our DFT code", "energy_above_hull_meV_per_atom": 158, "magnetic_order": "antiferromagnetic", "kind_of_order_is_decided_in_this_method": false}, "notes_on_the_results": {"notes": ["Within 1.5 eV of the Fermi level the density of states, per eV and atom and averaged over about 0.1 eV, is highest (0.50) at −0.65 eV. It stays above half of that from −0.78 to −0.48 eV. Within 1.5 eV of the Fermi level it is lowest (0.000) at the upper end of that range.", "The remaining notes are on the crystal's structure and ground state.", "The crystal lies 158 meV per atom above another structure of this formula, one built by analogy with a form of BiMnTeO₆, in space group P-31c.", "The electrons with a U may settle in several states, and this is the lowest that a search found in this cell.", "The crystal comes out as a metal with its U, which suits insulators: a U favours moments, and an order of charges or orbitals that would open a gap can be missed."]}, "run_times": {"this_property": ["Our DFT code, r²SCAN+U single point with density of states (36 atoms, 6×6×6 k-mesh, 11×11×11 k-mesh for the density of states, spin-polarised): 5.5 min on 16 vCPUs (AMD EPYC)."]}}